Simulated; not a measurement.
{"formula": "Sc2TaNbC4", "space_group": "P2/m", "property": "optical response and colour of a metal", "method": {"name": "r²SCAN", "program": "dft", "known_error": "In our tests on 21 metals, its reflectance near 633 nm missed the measured one by 4 percentage points in the median, but by 19 to 28 in copper, TiN and AuAl₂, and in an earlier test by 38 in VN."}, "notes": ["The spectrum is that of independent particles, without local fields or spin–orbit coupling. The free electrons' damping isn't calculated, but taken as 0.1 eV. The transitions between bands are smeared by 0.1 eV, and their lifetimes, which would smooth peaks and dips, are left out.", "A reflectance is a flat surface's at normal incidence, and the colour is that of its mirror reflection in daylight. They and ε are means over polarisations. The film is free-standing and has that mean ε, and the sunlight is AM1.5G. The sphere is far smaller than the wavelength, and a value for a range is a mean over photon energy.", "The lowest plasmon is taken as the first energy at which ε₁ rises through zero with an ε₂ under 2, or under 5 if that zero is sharp. The strongest peak of energy loss can lie far higher. Over 8 eV ε₁ often grazes zero, so the plasmon can be many eV wide, and another zero could have counted. Its energy hasn't been tested against measurement."], "structure": {"cell": {"a": 5.539, "b": 3.198, "c": 5.613, "beta": 109.24}, "sites": [["Sc", "1a", 0, 0, 0], ["Sc", "1e", 0.5, 0.5, 0], ["Ta", "1f", 0, 0.5, 0.5], ["Nb", "1g", 0.5, 0, 0.5], ["C", "2m", 0.2436, 0, 0.7343], ["C", "2n", 0.2538, 0.5, 0.2649]], "relaxed_in": "r²SCAN", "starting_structure": "a calculated one from the Alexandria database"}, "values": {"unscreened_plasma_energy_of_free_electrons_eV": 3.45, "least_unscreened_plasma_energy_over_polarisations_eV": 3.33, "polarisation_of_plasmon_and_onset": "none, as they are those of the mean ε", "lowest_plasmon_eV": 17.55, "interband_onset_eV": null, "reflectance_percent": {"450 nm": 40, "550 nm": 45, "633 nm": 47, "650 nm": 47}, "permittivity_at_633_nm": {"ε1": 3.5, "ε2": 16}, "interband_ε2": {"0.5 eV": 28, "0.75 eV": 33, "1 eV": 27, "1.25 eV": 22, "1.5 eV": 19, "2 eV": 16, "3 eV": 9.6, "5 eV": 10}, "colour_CIELAB": {"L*": 73, "a*": -1, "b*": 5, "C*": 5}, "sunlight_absorbed_by_an_opaque_piece_percent": 50, "daylight_through_a_10_nm_film_percent": 30, "width_of_hyperbolic_range_eV": 0.0, "absorption_of_a_small_sphere_in_water_um2_per_um3": {"400 to 700 nm": 17, "700 to 1350 nm": 6.3}, "mean_interband_ε2_from_800_to_2500_nm": 26}, "ground_state": {"method": "r²SCAN", "program": "dft", "energy_above_hull_meV_per_atom": 1, "magnetic_order": "none"}, "notes_on_the_results": {"notes": ["The DFT code found the electrons' ground state again for the spectrum, with its own PAW datasets, at the structure that an earlier build had relaxed. The spectrum's ε₁ includes, at each photon energy, the part from the empty bands above those that are summed, and from the atoms' cores where their datasets allow that.", "The free electrons' plasma energy is 3.45 eV (3.5 at 12° from a, 3.5 along b and 3.3 at 32° from c). The mean ε₁ first rises through zero at 0.61 eV, but with an ε₂ of 36 that is too damped to count as a plasmon. The lowest zero that is sharp, or has little loss, is the plasmon at 17.55 eV.", "Up to 8 eV, the mean ε₂ of the transitions between bands has local peaks of 33 at 0.7 eV and 11 at 4.6 eV. It is already over 1 at 0.3 eV, the lowest energy that is looked at, so no onset is given. A clear window, in which it stays under 1 just above the plasmon, is looked for only where the plasmon lies under 5 eV.", "At 633 nm, depending on the polarisation, the reflectance runs from 43 to 48%, a contrast of 5 points.", "The absorption of a small sphere of it in water has no strong, clear peak between 0.5 and 5 eV, but rises to 39 μm² per μm³ by 5 eV. The sphere's plasmon needs ε₁ near −3.5 and a small ε₂.", "From 6.12 eV to 6.72 eV, ε₁ is negative for one polarisation and positive for another, and that is the widest of several such stretches. But to count as hyperbolic it has to be larger in size than ε₂ in both, and no such range is 0.05 eV wide. Within that stretch it comes nearest at 6.61 eV, where ε is −0.52 + 8.7i nearly perpendicular to the ab plane and 0.60 + 9.9i at 4° from a.", "ε₁ only grazes zero at the plasmon of 17.55 eV, so a small change in ε₁ would remove that crossing. At energies just above the plasmon it stays under 0.04, and it turns negative again at 17.70 eV. Its widest positive stretch after that is from 21.42 eV to the spectrum's end, at 24.00 eV."]}, "run_times": {"this_property": ["r²SCAN single point with independent-particle optics (8 atoms, 616 k-points, 53 empty bands, k·p interpolation between 308 of the k-points): 95 s on 16 vCPUs (Intel Xeon)."]}}